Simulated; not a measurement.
{"formula": "Ca2GeSe3", "space_group": "Immm", "property": "Seebeck coefficient against doping and temperature", "of": {"carriers": "electrons"}, "method": {"name": "Boltzmann equation at a constant relaxation time, on r²SCAN's bands with spin–orbit coupling and without rVV10", "program": "The DFT code and BoltzTraP2 26.3.1", "known_error": "In our only tests with gaps over 1 eV in r²SCAN, on three oxides and TiCoSb, whose gaps reach 2.2 eV, it fell short of all 14 measured coefficients, typically by a third."}, "notes": ["BoltzTraP2 interpolated the bands from 708 k-points that symmetry leaves distinct, and misses further points near the edges by about 1 meV.", "Each mass is that of one parabolic band with as many electrons and the same conductivity or Seebeck coefficient.", "While one sign of carrier conducts, the coefficient depends on how the relaxation time changes with energy, and not on its length. The second set of values has scattering in proportion to the density of states, which in doped crystals missed measurements by more, nearly always falling short, and sometimes had the wrong sign.", "The highest power factor is sought among the dopings of 10¹⁷ to 10²¹ per cm³ that give the coefficient the carriers' own sign, and leave the Fermi level within 0.5 eV of the gap.", "Doping only moves the Fermi level in the static crystal's bands, which is crude at 10²¹ per cm³. Phonon drag and polarons are left out, and whether the crystal can be so doped or so heated isn't calculated.", "The remaining notes are on the crystal's structure and ground state.", "The gap in r²SCAN+rVV10 is typically 20 to 30% too narrow, by our tests."], "caution": "Some of these results are doubtful; see the notes after them.", "values": {"net_doping_per_cm3": [1e+18, 1e+19, 1e+20, 1e+21], "seebeck_coefficient_microvolt_per_K": {"300 K": [-502, -306, -122, -35], "600 K": [-580, -382, -190, -58], "900 K": [-629, -431, -237, -77]}, "seebeck_coefficient_with_scattering_by_density_of_states_microvolt_per_K": {"300 K": [-455, -264, -104, -28], "600 K": [-543, -346, -157, -53], "900 K": [-589, -391, -198, -75]}, "seebeck_coefficient_by_axis_microvolt_per_K": {"a": {"300 K": [-484, -289, -108, 13], "600 K": [-552, -354, -160, 8], "900 K": [-586, -388, -191, -10]}, "b": {"300 K": [-503, -307, -123, -35], "600 K": [-581, -383, -191, -59], "900 K": [-630, -432, -238, -78]}, "c": {"300 K": [-409, -212, -47, -40], "600 K": [-526, -332, -179, -62], "900 K": [-627, -432, -259, -83]}}, "conductivity_over_relaxation_time_1e18_per_ohm_m_s": {"300 K": [0.17, 1.6, 16, 120], "600 K": [0.15, 1.5, 15, 120], "900 K": [0.15, 1.4, 14, 120]}, "conductivity_over_relaxation_time_by_axis_1e18_per_ohm_m_s": {"a": {"300 K": [0.019, 0.19, 1.6, 5.2], "600 K": [0.015, 0.15, 1.4, 4.7], "900 K": [0.012, 0.12, 1.1, 4.4]}, "b": {"300 K": [0.47, 4.7, 46, 370], "600 K": [0.45, 4.5, 44, 360], "900 K": [0.42, 4.2, 41, 350]}, "c": {"300 K": [0.003, 0.027, 0.11, 1.8], "600 K": [0.0015, 0.014, 0.1, 1.5], "900 K": [0.0012, 0.012, 0.11, 1.3]}}, "undoped_seebeck_coefficient_microvolt_per_K": {"900 K": -388}, "undoped_seebeck_coefficient_with_scattering_by_density_of_states_microvolt_per_K": {"900 K": -748}, "undoped_seebeck_coefficient_by_axis_microvolt_per_K": {"a": {"900 K": -317}, "b": {"900 K": -399}, "c": {"900 K": 620}}, "undoped_conductivity_over_relaxation_time_1e18_per_ohm_m_s": {"900 K": 0.0027}, "undoped_conductivity_over_relaxation_time_by_axis_1e18_per_ohm_m_s": {"a": {"900 K": 0.00023}, "b": {"900 K": 0.0077}, "c": {"900 K": 6.7e-05}}, "undoped_carriers_of_each_sign_per_cm3": {"900 K": 1.3e+16}, "fermi_level_above_the_conduction_band_bottom_eV": {"300 K": [-0.09, -0.02, 0.06, 0.32], "600 K": [-0.23, -0.1, 0.04, 0.32], "900 K": [-0.39, -0.21, -0.01, 0.31]}, "conductivity_mass_in_electron_masses": {"300 K": [0.17, 0.17, 0.18, 0.23], "600 K": [0.18, 0.18, 0.19, 0.23], "900 K": [0.19, 0.19, 0.2, 0.24]}, "seebeck_mass_in_electron_masses": {"300 K": [1.1, 1.1, 0.99, 1.2], "600 K": [0.98, 0.98, 0.95, 0.99], "900 K": [0.95, 0.95, 0.95, 0.89]}, "highest_power_factor_over_relaxation_time_1e10_W_per_m_K2_s": {"300 K": 25, "600 K": 56, "900 K": 96}, "doping_at_that_power_factor_per_cm3": {"300 K": 6e+19, "600 K": 2e+20, "900 K": 3e+20}, "seebeck_coefficient_at_that_power_factor_microvolt_per_K": {"300 K": -157, "600 K": -152, "900 K": -150}, "gap_of_these_bands_eV": 1.56}, "structure": {"cell": {"a": 4.121, "b": 5.812, "c": 12.395}, "sites": [["Ca", "4i", 0, 0, 0.3336], ["Ge", "2a", 0, 0, 0], ["Se", "2d", 0.5, 0, 0.5], ["Se", "4j", 0.5, 0, 0.1613]], "relaxed_in": "r²SCAN+rVV10", "starting_structure": "a calculated one from the Alexandria database"}, "ground_state": {"method": "r²SCAN+rVV10", "program": "dft", "energy_above_hull_meV_per_atom": 68, "magnetic_order": "none"}, "notes_on_the_results": {"notes": ["The bands have a gap of 1.56 eV, against a gap of 1.57 eV without spin–orbit coupling.", "Within 0.3 eV of their bottom, the conduction bands have minima at the zone-boundary point k = (0.5, 0.5, 0) (2 valleys) and at the zone-boundary point k = (0, 0.5, 0.5) (2 valleys, 0.23 eV higher). Here k is in the reciprocal axes of the conventional cell. Valleys with a barrier of under 15 meV between them count as one.", "The undoped values hang on the gap, and the coefficient above all on the assumption that electrons and holes have the same relaxation time. At 900 K they hold only for a perfect crystal, since a real one's defects can outnumber so few carriers. At 900 K the coefficient can be tens of μV/K off, since the sums count no state over 18 kT from the Fermi level. At 300 and 600 K the gap is too wide for the sums to give them.", "The values without an axis are for grains of all orientations side by side. It can conduct under 5% as well along a and along c as it does at best, so the coefficient there is of little use."]}, "run_times": {"this_property": ["r²SCAN single point, 2 runs (6 atoms): 5 s (64 k-points) and 12 s (243 k-points) on 4 vCPUs (AMD EPYC).", "r²SCAN single point with band energies, 4 runs (6 atoms, 64 k-points): from 9 s (bands at 51 k-points) to 14 s (bands at 64 k-points) on 4 vCPUs (AMD EPYC), summing to 45 s.", "r²SCAN+SOC single point with band energies, 4 runs (6 atoms, 64 k-points): from 5 s (bands at 50 k-points) to 49 s (bands at 260 k-points) on 16 vCPUs, summing to 2.2 min.", "BoltzTraP2, band interpolation and Boltzmann transport (6 atoms, 5 bands, 708 irreducible k-points): 17 s on 4 vCPUs (AMD EPYC).", "BoltzTraP2, band interpolation and search for valleys (6 atoms, 5 bands, 708 irreducible k-points): 15 s on 4 vCPUs (AMD EPYC).", "Together these used 41 vCPU-minutes."]}}